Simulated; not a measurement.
{"formula": "TiMnCo2Ir2In2", "space_group": "P-4m2", "property": "optical response and colour of a metal", "method": {"name": "r²SCAN", "program": "dft", "known_error": "In our tests on 21 metals, its reflectance near 633 nm missed the measured one by 4 percentage points in the median, but by 19 to 28 in copper, TiN and AuAl₂, and in an earlier test by 38 in VN."}, "notes": ["The spectrum is that of independent particles, without local fields or spin–orbit coupling. The free electrons' damping isn't calculated, but taken as 0.1 eV. The transitions between bands are smeared by 0.1 eV, and their lifetimes, which would smooth peaks and dips, are left out.", "A reflectance is a flat surface's at normal incidence, and the colour is that of its mirror reflection in daylight. They and ε are means over polarisations. The film is free-standing and has that mean ε, and the sunlight is AM1.5G. The sphere is far smaller than the wavelength, and a value for a range is a mean over photon energy.", "These are the figures of the magnetic order that is given, and can change much with that order. The plasma energy and colour can be far off if the moments are false.", "The lowest plasmon is taken as the first energy at which ε₁ rises through zero with an ε₂ under 2, or under 5 if that zero is sharp. The strongest peak of energy loss can lie far higher. Over 8 eV ε₁ often grazes zero, so the plasmon can be many eV wide, and another zero could have counted. Its energy hasn't been tested against measurement.", "The remaining notes are on the crystal's structure and ground state.", "r²SCAN puts the magnetic metals Cr, Fe and Co too low in energy beside many of their compounds, so one that has been made can seem unstable, most of all where that element is among its competing phases.", "r²SCAN can give a metal moments that are too large, or that the real one lacks, and can choose the wrong order."], "values": {"unscreened_plasma_energy_of_free_electrons_eV": 2.84, "least_unscreened_plasma_energy_over_polarisations_eV": 2.1, "polarisation_of_plasmon_and_onset": "across c", "lowest_plasmon_eV": 14.16, "interband_onset_eV": null, "reflectance_percent": {"450 nm": 55, "550 nm": 54, "633 nm": 53, "650 nm": 53}, "permittivity_at_633_nm": {"ε1": 15, "ε2": 26}, "interband_ε2": {"0.5 eV": 21, "0.75 eV": 17, "1 eV": 20, "1.25 eV": 26, "1.5 eV": 21, "2 eV": 27, "3 eV": 23, "5 eV": 9.0}, "colour_CIELAB": {"L*": 78, "a*": 0, "b*": -1, "C*": 1}, "sunlight_absorbed_by_an_opaque_piece_percent": 47, "daylight_through_a_10_nm_film_percent": 16, "width_of_hyperbolic_range_eV": 0.0, "absorption_of_a_small_sphere_in_water_um2_per_um3": {"400 to 700 nm": 9.0, "700 to 1350 nm": 3.7}, "mean_interband_ε2_from_800_to_2500_nm": 20}, "structure": {"cell": {"a": 4.348, "c": 6.287}, "sites": [["Ti", "1a", 0, 0, 0], ["Mn", "1c", 0.5, 0.5, 0.5], ["Co", "2g", 0, 0.5, 0.2521], ["Ir", "2g", 0, 0.5, 0.7523], ["In", "1b", 0.5, 0.5, 0], ["In", "1d", 0, 0, 0.5]], "relaxed_in": "r²SCAN", "starting_structure": "a calculated one from the Open Quantum Materials Database"}, "ground_state": {"method": "r²SCAN", "program": "dft", "energy_above_hull_meV_per_atom": 76, "magnetic_order": "ferromagnetic"}, "notes_on_the_results": {"notes": ["The free electrons' plasma energy is 2.84 eV (3.2 across c and 2.1 along c). The plasmon is given for light polarised across c, where the crystal conducts best. That polarisation's ε₁ first rises through zero at 0.66 eV, but with an ε₂ of 24 that is too damped to count as a plasmon. The lowest zero that is sharp, or has little loss, is the plasmon at 14.16 eV.", "Up to 8 eV, the mean ε₂ of the transitions between bands has local peaks of 27 at 1.2 eV and 27 at 2.1 eV. For light polarised across c, the ε₂ of the transitions between bands is already over 1 at 0.3 eV, the lowest energy that is looked at, so no onset is given. A clear window, in which it stays under 1 just above the plasmon, is looked for only where the plasmon lies under 5 eV.", "At 633 nm, depending on the polarisation, it reflects 51% across c and 57% along c, a contrast of 6 points.", "The absorption of a small sphere of it in water has no strong, clear peak between 0.5 and 5 eV, but rises to 58 μm² per μm³ by 5 eV. The sphere's plasmon needs ε₁ near −3.5 and a small ε₂.", "From 2.75 eV to 3.00 eV, ε₁ is negative for one polarisation and positive for another, and that is the widest of several such stretches. But to count as hyperbolic it has to be larger in size than ε₂ in both, and no such range is 0.05 eV wide. Within that stretch it comes nearest at 2.88 eV, where ε is 2.8 + 25i across c and −2.5 + 23i along c."]}, "run_times": {"this_property": ["r²SCAN single point with independent-particle optics (8 atoms, 768 k-points, 384-point k-mesh for the optics, 134 bands, k·p interpolation between the k-points, spin-polarised): 2.7 min on 4 vCPUs (AMD EPYC)."]}}